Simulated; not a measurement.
{"formula": "Mg14CuBi", "space_group": "P-6m2", "property": "electric field gradients and quadrupole couplings", "method": {"name": "r²SCAN", "program": "dft", "known_error": "In our tests on 74 crystals, 83 quadrupole couplings of various elements lay typically 10% from the measured ones, and within 25% four times in five, though small ones can be far off."}, "notes": ["The gradients are for atoms at rest. Vzz is the tensor's principal value of largest size. A coupling is the size of eQVzz/h, for the isotope's tabulated quadrupole moment Q (Stone, IAEA, INDC(NDS)-0833, 2021, and for Bi arXiv:2503.19488). A site's number counts its element's sites in the structure's order. The gradients are calculated with harder PAW data than usual, which can change the gradients at elements other than Bi by about a tenth.", "Spin–orbit coupling is left out, which can move the gradients at and beside Bi. In our tests it moved some heavy elements' by next to nothing, and Bi's in Bi₂Se₃ by over half."], "caution": "Some of these results are doubtful; see the notes after them.", "values": {"sites": {"Mg1": {"Vzz_1e21_V_per_m2": 0.02}, "Mg2": {"Vzz_1e21_V_per_m2": 0.18, "asymmetry": 0.93, "isotope": "25Mg", "quadrupole_coupling_size_MHz": 0.878, "highest_NQR_line_MHz": 0.235}, "Mg3": {"Vzz_1e21_V_per_m2": 0.87, "asymmetry": 0.42, "isotope": "25Mg", "quadrupole_coupling_size_MHz": 4.17, "highest_NQR_line_MHz": 1.21}, "Mg4": {"Vzz_1e21_V_per_m2": 0.52, "asymmetry": 0.19, "isotope": "25Mg", "quadrupole_coupling_size_MHz": 2.49, "highest_NQR_line_MHz": 0.742}, "Cu": {"Vzz_1e21_V_per_m2": null}, "Bi": {"Vzz_1e21_V_per_m2": 18.1, "asymmetry": 0.0, "Vzz_axis": "along c", "isotope": "209Bi", "quadrupole_coupling_size_MHz": 184, "highest_NQR_line_MHz": 30.7}}}, "structure": {"cell": {"a": 6.302, "c": 10.214}, "sites": [["Mg", "2g", 0, 0, 0.2518], ["Mg", "3j", 0.8359, 0.1641, 0], ["Mg", "3k", 0.8326, 0.1674, 0.5], ["Mg", "6n", 0.4985, 0.5015, 0.2359], ["Cu", "1c", "1/3", "2/3", 0], ["Bi", "1d", "1/3", "2/3", 0.5]], "relaxed_in": "r²SCAN", "starting_structure": "a calculated one from the Alexandria database"}, "ground_state": {"method": "r²SCAN", "program": "dft", "energy_above_hull_meV_per_atom": 79, "magnetic_order": "none"}, "notes_on_the_results": {"notes": ["In 10²¹ V/m², Vzz comes out as +0.04 (asymmetry 0.00) at Cu. That isn't given as a value, since it changes much with the k-points.", "At Bi, a coarser mesh of k-points changes the gradient by 9%.", "By Löwdin's projections, Bi's p orbital along the axis of Vzz holds 1.53 electrons, and the two across it 1.57 each on average. These counts move charge from anions to cations, so they compare only between sites with like neighbours, and to about 0.03 electron. In our tests an imbalance of under 0.2 electron followed the gradient poorly.", "At Mg1, Mg2, Mg3 and Mg4, a coarser mesh of k-points may change the gradient by up to a quarter, or by 0.04 × 10²¹ V/m² where it is small.", "At Mg1 the asymmetry comes out as 0.00, and 25Mg's coupling and highest NQR line as 0.077 and 0.023 MHz. Only Vzz is given as a value, and it shows only that the gradient is near zero, since in a metal so small a one may be mostly the k-mesh's noise.", "Where the asymmetry is near 1, Vzz's sign and axis say little.", "The remaining notes are on the crystal's structure and ground state.", "Learned potentials relaxed some other structures of this formula and put them higher, and DFT didn't calculate them, so one may still be lower."]}, "run_times": {"this_property": ["r²SCAN single point with electric field gradients (16 atoms, 700 k-points, 800 eV cutoff): 78 s on 16 vCPUs (Intel Xeon).", "r²SCAN single point with electric field gradients (16 atoms, 320 k-points, 800 eV cutoff): 2.3 min on 4 vCPUs (Intel Xeon).", "r²SCAN single point (16 atoms, 847 k-points): 20 s on 16 vCPUs (AMD EPYC).", "Together these used 35 vCPU-minutes."]}}